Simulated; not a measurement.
{"formula": "Na3LaU2N6", "space_group": "C2/m", "property": "Bader charges", "method": {"name": "r²SCAN, with Bader's analysis of the density", "program": "our DFT code", "known_error": "In our tests on over 100 crystals, our DFT code's and VASP's mean charges of an element differed by 0.01 e in the median, and by about 0.3 e at most, in perchlorates, where our DFT code's match a calculation with all the electrons."}, "notes": ["Sites are numbered by element in the order of the structure's list, and are given only where an element's atoms differ by 0.05 e or more.", "A Bader charge is not an oxidation state: in a salt it's usually smaller, and in an alloy it also counts how the atoms share the space.", "Our own script averages the atoms' charges, and gives any maximum of the density on a bond between two like atoms of a non-metal or metalloid to those atoms.", "The values leave out spin–orbit coupling.", "The remaining notes are on the crystal's structure and ground state.", "In our tests against measurement, r²SCAN bound U₂N₃ too strongly, by 0.12 to 0.15 eV per atom, though it had UN's formation energy right.", "With spin–orbit coupling a gap in r²SCAN is usually too narrow, so it needn't be nearer the real one than the gap without."], "values": {"mean_charges_e": {"Na": 0.84, "La": 1.86, "U": 2.46, "N": -1.55}, "charges_of_unlike_sites_e": {"N1": -1.59, "N2": -1.5, "N3": -1.57}, "mean_basin_volumes_Å3": {"Na": 9.4, "La": 20.2, "U": 16.1, "N": 17.8}}, "structure": {"cell": {"a": 15.347, "b": 3.588, "c": 6.962, "beta": 101.88}, "sites": [["Na", "2a", 0, 0, 0], ["Na", "4i", 0.3257, 0, 0.6605], ["La", "2c", 0, 0, 0.5], ["U", "4i", 0.331, 0, 0.1649], ["N", "4i", 0.1644, 0, 0.6401], ["N", "4i", 0.1898, 0, 0.057], ["N", "4i", 0.4648, 0, 0.2397]], "relaxed_in": "r²SCAN", "starting_structure": "a calculated one from the Alexandria database"}, "ground_state": {"method": "r²SCAN", "program": "our DFT code", "energy_above_hull_meV_per_atom": 0, "magnetic_order": "none"}, "notes_on_the_results": {"notes": ["The remaining notes are on the crystal's structure and ground state.", "At its size, the gap in r²SCAN is typically 20 to 40% too narrow, by our tests, and can be under half the real one."]}, "run_times": {"this_property": ["Our DFT code, r²SCAN single point with Bader charges (12 atoms, 240 k-points): 81 s on 4 vCPUs (Intel Xeon)."]}}